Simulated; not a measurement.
{"subject": "Diffusion of Nb along the Σ19 (116)[1-10] symmetric tilt boundary of Mo (bcc)", "series": ["Solutes and the host's own atoms diffusing along the Σ19 (116)[1-10] symmetric tilt boundary of Mo (bcc), in which the moving element changes", "Diffusion of Nb along grain boundaries of Mo (bcc), in which the boundary changes", "Diffusion of Nb along the Σ19 (116)[1-10] symmetric tilt boundary of metals, in which the host changes"], "method": "Plane-wave PAW r²SCAN, at a cutoff of 450 eV, with no spin–orbit coupling, zero-point energy, tunnelling or entropy. The periodic cell has 108 sites and one defect, 8.2 Å from its images. Its size is fixed, as are the atoms at its second boundary, 14.1 Å away. The perfect crystal's cell has 128 sites, and meshes that are about as dense. A learned potential proposed the defect's forms and the hops between them, some of several atoms at once, within about 4.5 Å of the boundary. An optimiser of ours then relaxed on r²SCAN's forces the forms that might be lowest, and the forms and saddles of the lowest routes, aiming at 0.03 eV/Å, on 6 k-points and with a Gaussian smearing of 0.25 eV. Those runs had no spin. It passed by those of the host's hops that the potential, corrected by the case's DFT results, put about 0.3 eV or more under their route's top. For some lesser hop it found only a path that stays under the route's top, and no saddle. Hops in which atoms pass from site to site in a ring round the cell were left out. Each relaxed hop was traced from end to end, in steps that move no atom by more than about 1 Å, so a short one may have no points but its ends and its top. No frequencies were calculated. Each energy is a single point on 32 k-points, with a search for lower electronic states, extrapolated from a smearing of 0.15 eV. There the program solves a few k-points and interpolates to the rest, and the search's trials take a coarser mesh. The other methods are such single points on r²SCAN's deciding structures, on 32 k-points, scaled to their own volume of Mo: PBEsol (300 eV, lengths × 0.9932) and RPBE (300 eV, lengths × 1.008). Lengths, charges and moments are r²SCAN's. A route is a chain of hops that carries Nb on without end, at least partly along the named direction, and its migration barrier is its highest point over that defect's lowest form. A guest and its vacancy or extra atom travel together, within about half the cell's width, so routes on which they part are left out. Each activation energy counts from the lowest state in its own cell, so where the boundary binds the mover it can have a higher one than the crystal and still carry more. An activation energy adds the cost of forming that defect from the lowest state of Nb in the same cell, with the host's atoms taken from or given to the perfect crystal.", "known_errors": "In random cases without a gap, a second search, twice as hard and on another potential, changed the easiest direction's value by 0.03 eV on average (2% of the mean value), and by over 0.1 eV in 4 of 32, and the other direction's by 0.02 eV on average (1% of the mean value), and by over 0.1 eV in 3 of 32. In tests, mostly of metals' grain boundaries, a new search in a cell of about twice the area changed the easiest direction's value by 0.15 eV on average (8% of the mean value), and by over 0.1 eV in 7 of 12, and the other direction's by 0.13 eV on average (6% of the mean value), and by over 0.1 eV in 3 of 11. One ordered boundary or interface at 0 K isn't a real one, which is more disordered and has many routes.", "lab_check": "This sort missed its lab check, of activation energies in metals. Differences between guests in one metal were off by 0.41 eV, or 148% of their measured size. Differences between metals' self-diffusion were off by 0.50 eV, or 54% of their measured size. Most guests' measurements are of the triple product, which includes segregation, and were compared with the route's top over the guest in the perfect crystal. The median of three of our higher-energy boundaries stood for a polycrystal. Each was taken in its easiest direction, though a real polycrystal needs the harder ones too.", "clean_boundary": {"method": "r²SCAN", "crystal": "bcc", "sigma": 19, "disorientation_deg": 26.53, "energy_J_m2": 2.155, "excess_volume_A": 0.3, "work_of_separation_J_m2": 4.65, "roomiest_hole_radius_A": 2.23, "roomiest_hole_radius_in_the_bulk_A": 1.76, "repeat_in_coincidence_cells": 1, "found_by": "A search of 2,052 trials on interatomic potentials, ranked by the learned PET-MAD, varied the grains' slide, the boundary's number of atoms and its repeat, at the crystal's composition. r²SCAN relaxed the lowest candidates, and this is the lowest of those that ended soundly, or the simplest that ties with it. Another form lies within 3% of its energy."}, "doubts": ["Some of these results are doubtful; see the notes after them."], "in_the_perfect_crystal": [{"defect": "Nb on a site", "searched": {"PET-MAD": {"starts": 5, "forms": 1}, "r²SCAN": {"forms": 1}}, "forms": [{"form": "A", "Nb": {"neighbours_A": {"Mo": [2.75, 2.75, 2.75, 2.75, 2.75, 2.75, 2.75, 2.75, 3.16, 3.16, 3.16, 3.16, 3.16, 3.16]}, "next_atom_beyond_those_A": 4.46, "Voronoi_volume_A3": 15.9, "from_the_nearest_Mo_site_A": 0.0, "Bader_charge_e": 0.69}, "over_the_lowest_form_eV": {"r²SCAN": 0.0}}], "lowest_form_over_the_lowest_state_of_Nb_here_eV": {"r²SCAN": 0.0, "PBEsol": 0.0, "RPBE": 0.0}}, {"defect": "Nb in place of Mo, with one Mo vacancy", "searched": {"PET-MAD": {"starts": 25, "forms": 5, "paths": 16}, "r²SCAN": {"forms": 5, "paths": 3, "further_tops_looked_at": 1}}, "forms": [{"form": "A", "Nb": {"neighbours_A": {"Mo": [2.74, 2.74, 2.74, 2.74, 2.75, 2.75, 2.75, 2.75, 3.16, 3.16, 3.16, 3.16, 3.19, 3.19]}, "next_atom_beyond_those_A": 4.46, "Voronoi_volume_A3": 15.9, "from_the_nearest_Mo_site_A": 0.0, "Bader_charge_e": 0.67}, "emptiest_Mo_site_before_it_was_emptied": {"neighbours_A": {"Mo": [2.73, 2.73, 2.73, 2.73, 2.73, 2.73, 2.73, 2.73, 3.15, 3.15, 3.15, 3.15, 3.15, 3.15]}, "next_atom_beyond_those_A": 4.46, "Voronoi_volume_A3": 15.6}, "nearest_atom_to_that_site_now_A": 2.71, "Nb_to_that_A": 6.3, "over_the_lowest_form_eV": {"r²SCAN": 0.0}}, {"form": "B", "Nb": {"neighbours_A": {"Mo": [2.74, 2.75, 2.75, 2.75, 2.75, 2.75, 2.75, 2.77, 3.16, 3.16, 3.16, 3.16, 3.16, 3.17]}, "next_atom_beyond_those_A": 4.46, "Voronoi_volume_A3": 16.0, "from_the_nearest_Mo_site_A": 0.0, "Bader_charge_e": 0.69}, "emptiest_Mo_site_before_it_was_emptied": {"neighbours_A": {"Mo": [2.73, 2.73, 2.73, 2.73, 2.73, 2.73, 2.73, 2.73, 3.15, 3.15, 3.15, 3.15, 3.15, 3.15]}, "next_atom_beyond_those_A": 4.46, "Voronoi_volume_A3": 15.6}, "nearest_atom_to_that_site_now_A": 2.7, "Nb_to_that_A": 5.22, "over_the_lowest_form_eV": {"r²SCAN": 0.01}}, {"form": "C", "Nb": {"neighbours_A": {"Mo": [2.75, 2.75, 2.75, 2.75, 2.75, 2.75, 2.75, 2.75, 3.15, 3.15, 3.15, 3.15, 3.17, 3.17]}, "next_atom_beyond_those_A": 4.45, "Voronoi_volume_A3": 15.9, "from_the_nearest_Mo_site_A": 0.01, "Bader_charge_e": 0.69}, "emptiest_Mo_site_before_it_was_emptied": {"neighbours_A": {"Mo": [2.73, 2.73, 2.73, 2.73, 2.73, 2.73, 2.73, 2.73, 3.15, 3.15, 3.15, 3.15, 3.15, 3.15]}, "next_atom_beyond_those_A": 4.46, "Voronoi_volume_A3": 15.6}, "nearest_atom_to_that_site_now_A": 2.7, "Nb_to_that_A": 4.44, "over_the_lowest_form_eV": {"r²SCAN": 0.02}}, {"form": "D", "Nb": {"neighbours_A": {"Mo": [2.72, 2.72, 2.72, 2.76, 2.77, 2.77, 2.82, 3.11, 3.11, 3.11, 3.2, 3.2, 3.2]}, "next_atom_beyond_those_A": 4.36, "Voronoi_volume_A3": 17.7, "from_the_nearest_Mo_site_A": 0.09, "Bader_charge_e": 0.72}, "emptiest_Mo_site_before_it_was_emptied": {"neighbours_A": {"Mo": [2.73, 2.73, 2.73, 2.73, 2.73, 2.73, 2.73, 2.73, 3.15, 3.15, 3.15, 3.15, 3.15, 3.15]}, "next_atom_beyond_those_A": 4.46, "Voronoi_volume_A3": 15.6}, "nearest_atom_to_that_site_now_A": 2.64, "Nb_to_that_A": 2.64, "over_the_lowest_form_eV": {"r²SCAN": 0.03}}], "lowest_form_over_the_lowest_state_of_Nb_here_eV": {"r²SCAN": 3.05, "PBEsol": 2.96, "RPBE": 2.75}, "main_hops": [{"hop": 1, "between_forms": ["D", "D"], "atoms_that_move_A": [["Nb", 2.55]], "Nb_at_the_top": {"neighbours_A": {"Mo": [2.69, 2.69, 2.69, 2.7, 2.7, 2.7]}, "next_atom_beyond_those_A": 3.38, "Voronoi_volume_A3": 19.8, "Bader_charge_e": 0.71}, "top_over_its_two_ends_eV": {"r²SCAN": [1.14, 1.14]}, "top_over_the_lowest_form_eV": {"r²SCAN": 1.17}}, {"hop": 2, "between_forms": ["D", "C"], "atoms_that_move_A": [["Mo", 2.68]], "Mo_at_the_top": {"neighbours_A": {"Mo": [2.65, 2.66, 2.66, 2.7, 2.71, 2.71]}, "next_atom_beyond_those_A": 3.19, "Voronoi_volume_A3": 19.3, "Bader_charge_e": 0.1}, "top_over_its_two_ends_eV": {"r²SCAN": [1.36, 1.37]}, "top_over_the_lowest_form_eV": {"r²SCAN": 1.39}}], "lowest_route_in_any_direction": {"hops_in_a_repeat": 7, "repeat_A": 2.74, "highest_hop": 2, "migration_barrier_eV": {"r²SCAN": 1.39, "PBEsol": 1.29, "RPBE": 1.23}}}, {"defect": "Nb as an interstitial, or on a site beside an interstitial Mo atom", "not_calculated": "The learned potential put this defect's forms, and any routes that it found, over 1 eV above another's."}], "at_the_boundary": [{"defect": "Nb on a site", "searched": {"PET-MAD": {"starts": 33, "forms": 19}, "r²SCAN": {"forms": 4}}, "forms": [{"form": "A", "Nb": {"height_A": 0.78, "neighbours_A": {"Mo": [2.62, 2.82, 2.94, 2.94, 3.06, 3.11, 3.12, 3.12, 3.28, 3.28, 3.29, 3.29, 3.49, 3.51, 3.51, 3.54]}, "next_atom_beyond_those_A": 3.98, "Voronoi_volume_A3": 20.2, "from_the_nearest_Mo_site_A": 0.26, "Bader_charge_e": 0.82}, "over_the_lowest_form_eV": {"r²SCAN": 0.0}}], "lowest_form_over_the_lowest_state_of_Nb_here_eV": {"r²SCAN": 0.0, "PBEsol": 0.0, "RPBE": 0.0}}, {"defect": "Nb in place of Mo, with one Mo vacancy", "searched": {"PET-MAD": {"starts": 292, "forms": 287, "paths": 1118}, "r²SCAN": {"forms": 33, "paths": 16, "further_tops_looked_at": 35}}, "forms": [{"form": "A", "Nb": {"height_A": 0.52, "neighbours_A": {"Mo": [2.96, 3.04, 3.04, 3.09, 3.1, 3.1, 3.1, 3.21, 3.21, 3.22, 3.22, 3.22, 3.26, 3.27, 3.65, 3.74]}, "next_atom_beyond_those_A": 4.39, "Voronoi_volume_A3": 21.3, "from_the_nearest_Mo_site_A": 0.54, "Bader_charge_e": 0.83}, "emptiest_Mo_site_before_it_was_emptied": {"height_A": 0.49, "neighbours_A": {"Mo": [2.55, 2.56, 2.62, 2.63, 2.63, 2.65, 2.65, 2.83, 2.92, 3.11, 3.11]}, "next_atom_beyond_those_A": 4.13, "Voronoi_volume_A3": 14.7}, "nearest_atom_to_that_site_now_A": 2.33, "Nb_to_that_A": 2.38, "over_the_lowest_form_eV": {"r²SCAN": 0.0}}, {"form": "B", "Nb": {"height_A": 0.82, "neighbours_A": {"Mo": [2.66, 2.72, 2.89, 2.89, 3.11, 3.11, 3.17, 3.21, 3.21, 3.22, 3.34, 3.35, 3.35, 3.42, 3.47, 3.47]}, "next_atom_beyond_those_A": 3.89, "Voronoi_volume_A3": 19.7, "from_the_nearest_Mo_site_A": 0.82, "Bader_charge_e": 0.8}, "emptiest_Mo_site_before_it_was_emptied": {"height_A": 0.89, "neighbours_A": {"Mo": [2.59, 2.62, 2.63, 2.63, 2.64, 2.64, 2.76, 2.81, 2.97, 3.21, 3.21]}, "next_atom_beyond_those_A": 3.73, "Voronoi_volume_A3": 15.7}, "nearest_atom_to_that_site_now_A": 2.17, "Nb_to_that_A": 4.59, "host_atoms_well_off_their_sites": 1, "over_the_lowest_form_eV": {"r²SCAN": 0.45}}, {"form": "C", "Nb": {"height_A": 0.81, "neighbours_A": {"Mo": [2.63, 2.68, 2.7, 2.7, 2.7, 2.7, 2.71, 2.83, 2.97, 3.26, 3.27]}, "next_atom_beyond_those_A": 3.53, "Voronoi_volume_A3": 16.2, "from_the_nearest_Mo_site_A": 0.1, "Bader_charge_e": 0.53}, "emptiest_Mo_site_before_it_was_emptied": {"height_A": 0.89, "neighbours_A": {"Mo": [2.59, 2.62, 2.63, 2.63, 2.64, 2.64, 2.76, 2.81, 2.97, 3.21, 3.21]}, "next_atom_beyond_those_A": 3.73, "Voronoi_volume_A3": 15.7}, "nearest_atom_to_that_site_now_A": 2.06, "Nb_to_that_A": 4.46, "host_atoms_well_off_their_sites": 1, "over_the_lowest_form_eV": {"r²SCAN": 1.06}}, {"form": "D", "Nb": {"height_A": 2.19, "neighbours_A": {"Mo": [2.57, 2.62, 2.64, 2.74, 2.78, 2.8, 3.02, 3.07, 3.12, 3.17]}, "next_atom_beyond_those_A": 3.4, "Voronoi_volume_A3": 17.5, "from_the_nearest_Mo_site_A": 0.14, "Bader_charge_e": 0.5}, "emptiest_Mo_site_before_it_was_emptied": {"height_A": 0.89, "neighbours_A": {"Mo": [2.59, 2.62, 2.63, 2.63, 2.64, 2.64, 2.76, 2.81, 2.97, 3.21, 3.21]}, "next_atom_beyond_those_A": 3.73, "Voronoi_volume_A3": 15.7}, "nearest_atom_to_that_site_now_A": 2.1, "Nb_to_that_A": 2.5, "host_atoms_well_off_their_sites": 2, "over_the_lowest_form_eV": {"r²SCAN": 1.12}}, {"form": "E", "Nb": {"height_A": 1.33, "neighbours_A": {"Mo": [2.51, 2.54, 2.63, 2.68, 2.69, 2.75, 2.97, 2.98, 3.07]}, "next_atom_beyond_those_A": 3.16, "Voronoi_volume_A3": 16.2, "from_the_nearest_Mo_site_A": 0.63, "Bader_charge_e": 0.46}, "emptiest_Mo_site_before_it_was_emptied": {"height_A": 2.27, "neighbours_A": {"Mo": [2.64, 2.64, 2.64, 2.68, 2.71, 2.71, 2.83, 2.92, 3.07, 3.17, 3.17, 3.19, 3.19]}, "next_atom_beyond_those_A": 3.83, "Voronoi_volume_A3": 16.2}, "nearest_atom_to_that_site_now_A": 1.53, "Nb_to_that_A": 2.29, "host_atoms_well_off_their_sites": 3, "over_the_lowest_form_eV": {"r²SCAN": 1.43}}, {"form": "F", "Nb": {"height_A": 2.63, "neighbours_A": {"Mo": [2.65, 2.71, 2.75, 2.76, 2.79, 2.79, 2.9, 3.08, 3.09, 3.21, 3.21, 3.22, 3.24]}, "next_atom_beyond_those_A": 4.24, "Voronoi_volume_A3": 18.2, "from_the_nearest_Mo_site_A": 0.16, "Bader_charge_e": 0.67}, "emptiest_Mo_site_before_it_was_emptied": {"height_A": 1.6, "neighbours_A": {"Mo": [2.62, 2.69, 2.73, 2.73, 2.82, 2.84, 3.07, 3.07, 3.17, 3.17, 3.19]}, "next_atom_beyond_those_A": 3.46, "Voronoi_volume_A3": 18.3}, "nearest_atom_to_that_site_now_A": 2.53, "Nb_to_that_A": 2.53, "over_the_lowest_form_eV": {"r²SCAN": 2.14}}], "main_hops": [{"hop": 1, "between_forms": ["D", "E"], "atoms_that_move_A": [["Nb", 2.16], ["Mo", 1.31]], "Nb_at_the_top": {"height_A": 1.67, "neighbours_A": {"Mo": [2.41, 2.47, 2.69, 2.69, 2.9, 3.02]}, "next_atom_beyond_those_A": 3.2, "Voronoi_volume_A3": 18.1, "Bader_charge_e": 0.5}, "top_over_its_two_ends_eV": {"r²SCAN": [0.79, 0.48]}, "top_over_the_lowest_form_eV": {"r²SCAN": 1.91}}, {"hop": 2, "between_forms": ["C", "E"], "atoms_that_move_A": [["Mo", 2.33], ["Mo", 1.33], ["Mo", 1.06]], "Mo_at_the_top": {"height_A": 1.75, "neighbours_A": {"Mo": [2.38, 2.41]}, "next_atom_beyond_those_A": 2.66, "Voronoi_volume_A3": 17.3, "Bader_charge_e": -0.1}, "top_over_its_two_ends_eV": {"r²SCAN": [1.01, 0.64]}, "top_over_the_lowest_form_eV": {"r²SCAN": 2.07}}, {"hop": 3, "between_forms": ["one that isn't listed", "one that isn't listed"], "atoms_that_move_A": [["Mo", 1.5], ["Mo", 0.94], ["Mo", 0.94]], "Mo_at_the_top": {"height_A": 1.76, "neighbours_A": {"Mo": [2.69, 2.69, 2.71, 2.71, 2.82, 2.97, 2.97, 2.99, 3.02, 3.28]}, "next_atom_beyond_those_A": 3.52, "Voronoi_volume_A3": 19.4, "Bader_charge_e": 0.1}, "top_over_the_lowest_form_eV": {"r²SCAN": 2.85}}, {"hop": 4, "between_forms": ["one that isn't listed", "B"], "atoms_that_move_A": [["Mo", 2.65], ["Mo", 2.48]], "Mo_at_the_top": {"height_A": 0.93, "neighbours_A": {"Mo": [2.7, 2.7, 2.74, 2.74, 2.9, 3.01, 3.01, 3.03, 3.08, 3.34], "Nb": [2.96]}, "next_atom_beyond_those_A": 3.66, "Voronoi_volume_A3": 18.5, "Bader_charge_e": 0.01}, "top_over_the_lowest_form_eV": {"r²SCAN": 2.87}}, {"hop": 5, "between_forms": ["B", "F"], "atoms_that_move_A": [["Nb", 3.13], ["Mo", 2.51], ["Mo", 0.91]], "Nb_at_the_top": {"height_A": 2.31, "neighbours_A": {"Mo": [2.66, 2.68, 2.73, 2.73, 2.79, 2.79, 3.03, 3.17, 3.17]}, "next_atom_beyond_those_A": 3.65, "Voronoi_volume_A3": 20.4, "Bader_charge_e": 0.65}, "top_over_its_two_ends_eV": {"r²SCAN": [2.44, 0.76]}, "top_over_the_lowest_form_eV": {"r²SCAN": 2.89}}, {"hop": 6, "between_forms": ["C", "one that isn't listed"], "atoms_that_move_A": [["Mo", 3.3], ["Mo", 2.6], ["Nb", 2.07]], "Nb_at_the_top": {"height_A": 0.28, "neighbours_A": {"Mo": [2.31, 2.51, 2.61, 2.73, 2.78, 3.01]}, "next_atom_beyond_those_A": 3.1, "Voronoi_volume_A3": 17.4, "Bader_charge_e": 0.48}, "top_over_the_lowest_form_eV": {"r²SCAN": 2.9}}], "lowest_route_along_[1-10]": {"hops_in_a_repeat": 12, "repeat_A": {"[1-10]": 4.46, "[33-1]": 0.0}, "highest_hop": 2, "migration_barrier_eV": {"r²SCAN": 2.07, "PBEsol": 2.01, "RPBE": 1.95}}, "lowest_route_along_[33-1]": {"hops_in_a_repeat": 21, "repeat_A": {"[1-10]": 0.0, "[33-1]": 6.87}, "highest_hop": 6, "migration_barrier_eV": {"r²SCAN": 2.9, "PBEsol": 2.97, "RPBE": 2.73}}}, {"defect": "Nb as an interstitial, or on a site beside an interstitial Mo atom", "searched": {"PET-MAD": {"starts": 233, "forms": 148, "paths": 3121}, "r²SCAN": {"forms": 36, "paths": 22, "further_tops_looked_at": 61}}, "forms": [{"form": "A", "Nb": {"height_A": 0.42, "neighbours_A": {"Mo": [2.65, 2.96, 3.07, 3.07, 3.11, 3.15, 3.15, 3.22, 3.22, 3.23, 3.23, 3.29, 3.34, 3.34, 3.41, 3.41, 3.43]}, "next_atom_beyond_those_A": 3.73, "Voronoi_volume_A3": 20.2, "from_the_nearest_Mo_site_A": 0.62, "Bader_charge_e": 0.92}, "Mo_atom_farthest_off_a_site": {"height_A": 0.53, "neighbours_A": {"Mo": [2.48, 2.53, 2.56, 2.57, 2.74, 2.8, 2.82, 3.09, 3.1]}, "next_atom_beyond_those_A": 3.22, "Voronoi_volume_A3": 16.1, "from_the_nearest_Mo_site_A": 1.34}, "Nb_to_that_A": 3.22, "host_atoms_well_off_their_sites": 2, "over_the_lowest_form_eV": {"r²SCAN": 0.0}}, {"form": "B", "Nb": {"height_A": 0.51, "neighbours_A": {"Mo": [2.53, 2.57, 2.61, 2.64, 2.73, 2.85, 2.86, 3.05, 3.11]}, "next_atom_beyond_those_A": 3.31, "Voronoi_volume_A3": 16.8, "from_the_nearest_Mo_site_A": 1.28, "Bader_charge_e": 0.56}, "Mo_atom_farthest_off_a_site": {"height_A": 0.5, "neighbours_A": {"Mo": [2.51, 2.52, 2.57, 2.78, 2.78, 2.79], "Nb": [2.53]}, "next_atom_beyond_those_A": 3.14, "Voronoi_volume_A3": 16.2, "from_the_nearest_Mo_site_A": 1.46}, "Nb_to_that_A": 2.53, "host_atoms_well_off_their_sites": 1, "over_the_lowest_form_eV": {"r²SCAN": 1.21}}, {"form": "C", "Nb": {"height_A": 2.61, "neighbours_A": {"Mo": [2.53, 2.74, 2.8, 2.8, 2.85, 2.85, 2.98, 3.01, 3.01, 3.26, 3.26, 3.27, 3.3, 3.33]}, "next_atom_beyond_those_A": 4.27, "Voronoi_volume_A3": 17.3, "from_the_nearest_Mo_site_A": 0.34, "Bader_charge_e": 0.67}, "Mo_atom_farthest_off_a_site": {"height_A": 0.17, "neighbours_A": {"Mo": [2.33, 2.57, 2.58, 2.58, 2.59, 2.61, 2.83]}, "next_atom_beyond_those_A": 3.1, "Voronoi_volume_A3": 15.5, "from_the_nearest_Mo_site_A": 1.83}, "Nb_to_that_A": 5.1, "host_atoms_well_off_their_sites": 2, "over_the_lowest_form_eV": {"r²SCAN": 1.62}}, {"form": "D", "Nb": {"height_A": 1.95, "neighbours_A": {"Mo": [2.4, 2.63, 2.63, 2.67, 2.72, 2.88, 2.97, 3.1, 3.13]}, "next_atom_beyond_those_A": 3.16, "Voronoi_volume_A3": 16.8, "from_the_nearest_Mo_site_A": 0.34, "Bader_charge_e": 0.54}, "Mo_atom_farthest_off_a_site": {"height_A": 0.39, "neighbours_A": {"Nb": [2.4], "Mo": [2.54, 2.57, 2.59, 2.59, 2.59, 2.62, 3.05, 3.1]}, "next_atom_beyond_those_A": 3.65, "Voronoi_volume_A3": 15.1, "from_the_nearest_Mo_site_A": 2.07}, "Nb_to_that_A": 2.4, "host_atoms_well_off_their_sites": 1, "over_the_lowest_form_eV": {"r²SCAN": 1.84}}, {"form": "E", "Nb": {"height_A": 1.52, "neighbours_A": {"Mo": [2.34, 2.61, 2.63, 2.65, 2.71, 2.81, 2.93, 3.17, 3.18, 3.19, 3.21]}, "next_atom_beyond_those_A": 3.53, "Voronoi_volume_A3": 16.6, "from_the_nearest_Mo_site_A": 0.5, "Bader_charge_e": 0.49}, "Mo_atom_farthest_off_a_site": {"height_A": 0.8, "neighbours_A": {"Nb": [2.34], "Mo": [2.52, 2.56, 2.57, 2.6, 2.68, 2.68]}, "next_atom_beyond_those_A": 3.07, "Voronoi_volume_A3": 15.1, "from_the_nearest_Mo_site_A": 1.84}, "Nb_to_that_A": 2.34, "host_atoms_well_off_their_sites": 1, "over_the_lowest_form_eV": {"r²SCAN": 1.87}}], "main_hops": [{"hop": 1, "between_forms": ["A", "one that isn't listed"], "atoms_that_move_A": [["Mo", 3.15], ["Nb", 1.74], ["Mo", 1.69], ["Mo", 1.6]], "Nb_at_the_top": {"height_A": 0.44, "neighbours_A": {"Mo": [2.38, 2.39]}, "next_atom_beyond_those_A": 2.69, "Voronoi_volume_A3": 16.2, "Bader_charge_e": 0.46}, "top_over_the_lowest_form_eV": {"r²SCAN": 1.84}}, {"hop": 2, "between_forms": ["B", "E"], "atoms_that_move_A": [["Mo", 1.9], ["Nb", 1.57]], "Nb_at_the_top": {"height_A": 1.52, "neighbours_A": {"Mo": [2.34, 2.61, 2.63, 2.65, 2.71, 2.81, 2.93, 3.17, 3.18, 3.19, 3.21]}, "next_atom_beyond_those_A": 3.53, "Voronoi_volume_A3": 16.6, "Bader_charge_e": 0.49}, "top": "Its higher end, as no barrier was found between the two.", "top_over_its_two_ends_eV": {"r²SCAN": [0.66, 0.0]}, "top_over_the_lowest_form_eV": {"r²SCAN": 1.87}}, {"hop": 3, "between_forms": ["one that isn't listed", "one that isn't listed"], "atoms_that_move_A": [["Mo", 2.96], ["Nb", 2.34]], "Nb_at_the_top": {"height_A": 0.45, "neighbours_A": {"Mo": [2.29, 2.49, 2.67, 2.69]}, "next_atom_beyond_those_A": 2.99, "Voronoi_volume_A3": 16.9, "Bader_charge_e": 0.46}, "top_over_the_lowest_form_eV": {"r²SCAN": 3.78}}, {"hop": 4, "between_forms": ["C", "D"], "atoms_that_move_A": [["Mo", 2.37], ["Mo", 2.3], ["Nb", 2.24], ["Mo", 0.86]], "Nb_at_the_top": {"height_A": 2.05, "neighbours_A": {"Mo": [2.39, 2.61, 2.62, 2.67, 2.71, 2.88, 3.0, 3.02]}, "next_atom_beyond_those_A": 3.13, "Voronoi_volume_A3": 16.3, "Bader_charge_e": 0.5}, "top_over_its_two_ends_eV": {"r²SCAN": [2.23, 2.01]}, "top_over_the_lowest_form_eV": {"r²SCAN": 3.86}}], "lowest_route_along_[1-10]": {"hops_in_a_repeat": 17, "repeat_A": {"[1-10]": 4.46, "[33-1]": 0.0}, "highest_hop": 2, "migration_barrier_eV": {"r²SCAN": 1.87, "PBEsol": 1.92, "RPBE": 1.85}}, "lowest_route_along_[33-1]": {"hops_in_a_repeat": 9, "repeat_A": {"[1-10]": 0.0, "[33-1]": 6.87}, "highest_hop": 4, "migration_barrier_eV": {"r²SCAN": 3.86, "PBEsol": 3.81, "RPBE": 3.67}}}], "result": {"in the perfect crystal": {"carried_in_r²SCAN_by": "Nb in place of Mo, with one Mo vacancy", "activation_energy_eV": {"r²SCAN": 4.44, "PBEsol": 4.26, "RPBE": 3.98}}, "along [1-10]": {"carried_in_r²SCAN_by": "Nb as an interstitial, or on a site beside an interstitial Mo atom", "activation_energy_eV": {"r²SCAN": 2.03, "PBEsol": 2.01, "RPBE": 1.94}}, "along [33-1]": {"carried_in_r²SCAN_by": "Nb in place of Mo, with one Mo vacancy", "activation_energy_eV": {"r²SCAN": 3.64, "PBEsol": 3.67, "RPBE": 3.4}}, "segregation_energy_eV_negative_if_bound": {"r²SCAN": -0.4, "PBEsol": -0.4, "RPBE": -0.35}, "easiest_top_over_the_lowest_state_in_the_perfect_crystal_eV": {"r²SCAN": 1.63, "PBEsol": 1.61, "RPBE": 1.59}, "easiest_direction_less_the_perfect_crystal_eV": {"r²SCAN": -2.41, "PBEsol": -2.25, "RPBE": -2.04}, "agreement": "The methods agree on the sign. In r²SCAN, PBEsol and RPBE the activation energy is lower along the boundary. They span 0.37 eV, or 15% of the largest.", "with_the_segregation_energy_counted": {"about": "That difference plus the segregation energy is the change in the activation energy of the flux of Nb, while it's dilute and in equilibrium with the perfect crystal. A strongly bound one soon fills its sites, and then gains less.", "easiest_direction_less_the_perfect_crystal_eV": {"r²SCAN": -2.81, "PBEsol": -2.65, "RPBE": -2.39}, "agreement": "The methods agree on the sign. In r²SCAN, PBEsol and RPBE that flux has a lower activation energy along the boundary. They span 0.42 eV, or 15% of the largest."}, "log10_rates": {"about": "The common logarithm of (kT/h) exp(−E/kT), per second, with that activation energy as E. The prefactor is assumed, and entropies and correlation are left out, so it may be off by a few powers of ten.", "at_100_C": {"easiest direction": {"r²SCAN": -14.5, "PBEsol": -14.3, "RPBE": -13.3, "spread": 1.2}, "perfect crystal": {"r²SCAN": -47.1, "PBEsol": -44.6, "RPBE": -40.9, "spread": 6.2}}, "at_400_C": {"easiest direction": {"r²SCAN": -2.1, "PBEsol": -1.9, "RPBE": -1.4, "spread": 0.7}, "perfect crystal": {"r²SCAN": -20.1, "PBEsol": -18.7, "RPBE": -16.7, "spread": 3.4}}}}, "structures": {"of": "Nb as an interstitial, or on a site beside an interstitial Mo atom, at the boundary, relaxed in r²SCAN", "cell_A": [[4.4559, 6.867, 0.0], [-4.4559, 6.867, 0.0], [0.0, 0.0, 28.1964]], "boundary_at_z_A": 14.1, "symbols": "Mo Mo Mo Mo Mo Mo Mo Mo Mo Mo Mo Mo Mo Mo Mo Mo Mo Mo Mo Mo Mo Mo Mo Mo Mo Mo Mo Mo Mo Mo Mo Mo Mo Mo Mo Mo Mo Mo Mo Mo Mo Mo Mo Mo Mo Mo Mo Mo Mo Mo Mo Mo Mo Mo Mo Mo Mo Mo Mo Mo Mo Mo Mo Mo Mo Mo Mo Mo Mo Mo Mo Mo Mo Mo Mo Mo Mo Mo Mo Mo Mo Mo Mo Mo Mo Mo Mo Mo Mo Mo Mo Mo Mo Mo Mo Mo Mo Mo Mo Mo Mo Mo Mo Mo Mo Mo Mo Mo Nb", "lowest_form_A": [[1.11, 2.81, 0.49], [3.34, 4.98, 0.5], [1.11, 0.24, 1.03], [3.34, 2.45, 1.87], [3.34, 0.03, 26.59], [1.11, 4.84, 27.13], [3.34, 2.54, 27.31], [1.11, 9.68, 0.49], [3.34, 11.85, 0.5], [1.11, 7.11, 1.03], [3.34, 9.32, 1.87], [3.34, 6.89, 26.59], [1.11, 11.71, 27.13], [3.34, 9.41, 27.31], [1.12, 4.7, 2.19], [3.34, 6.81, 2.62], [1.11, 2.08, 3.3], [3.34, 4.3, 3.72], [1.11, 6.46, 4.2], [3.34, 1.75, 4.78], [1.11, 3.93, 5.25], [3.34, 6.1, 5.73], [1.12, 1.39, 6.28], [3.34, 3.57, 6.77], [1.11, 5.74, 7.27], [3.34, 1.04, 7.8], [1.12, 3.21, 8.31], [3.34, 5.38, 8.8], [1.12, 0.68, 9.31], [3.34, 2.86, 9.83], [1.11, 5.02, 10.29], [3.34, 0.34, 10.86], [1.12, 2.49, 11.37], [3.34, 4.73, 11.83], [1.01, 6.86, 12.34], [3.34, 2.13, 12.92], [1.06, 4.33, 13.21], [3.34, 4.09, 14.63], [4.58, 6.53, 14.63], [1.05, 4.36, 16.05], [3.34, 2.16, 16.33], [1.22, 0.04, 16.92], [3.34, 4.78, 17.4], [1.12, 2.54, 17.9], [3.34, 0.4, 18.41], [1.11, 5.08, 18.97], [3.34, 2.93, 19.42], [1.12, 0.75, 19.94], [3.34, 5.45, 20.44], [1.12, 3.29, 20.96], [3.34, 1.11, 21.44], [1.11, 5.83, 22.0], [3.34, 3.65, 22.48], [1.11, 1.48, 22.98], [3.34, 6.18, 23.5], [1.11, 4.03, 24.02], [3.34, 1.82, 24.45], [1.11, 6.55, 25.07], [3.34, 4.42, 25.53], [1.11, 2.18, 25.95], [1.12, 11.57, 2.19], [3.34, 13.68, 2.62], [1.12, 8.95, 3.3], [3.34, 11.17, 3.72], [1.11, 13.32, 4.2], [3.34, 8.61, 4.78], [1.12, 10.8, 5.25], [3.34, 12.97, 5.73], [1.11, 8.26, 6.28], [3.34, 10.43, 6.78], [1.12, 12.61, 7.27], [3.34, 7.9, 7.81], [1.11, 10.08, 8.31], [3.34, 12.24, 8.79], [1.11, 7.55, 9.31], [3.34, 9.7, 9.84], [1.12, 11.89, 10.29], [3.34, 7.19, 10.86], [1.11, 9.35, 11.37], [3.34, 11.54, 11.79], [1.22, 13.73, 12.34], [3.34, 8.81, 12.96], [1.17, 11.2, 13.2], [3.34, 10.72, 14.64], [1.02, 8.82, 14.64], [6.56, 13.4, 14.63], [1.18, 11.23, 16.05], [3.34, 8.84, 16.3], [1.0, 6.91, 16.92], [3.34, 11.6, 17.46], [1.11, 9.41, 17.9], [3.34, 7.24, 18.39], [1.12, 11.95, 18.97], [3.34, 9.76, 19.41], [1.11, 7.62, 19.94], [3.34, 12.31, 20.45], [1.11, 10.15, 20.96], [3.34, 7.97, 21.44], [1.12, 12.69, 22.0], [3.34, 10.51, 22.47], [1.11, 8.35, 22.98], [3.34, 13.05, 23.5], [1.11, 10.89, 24.02], [3.34, 8.69, 24.44], [1.11, 13.42, 25.07], [3.34, 11.28, 25.53], [1.11, 9.04, 25.95], [1.21, 1.95, 14.64], [3.34, -0.37, 14.52]], "top_of_the_easiest_route_A": [[1.11, 2.81, 0.49], [3.34, 4.98, 0.5], [1.11, 0.24, 1.03], [3.34, 2.45, 1.87], [3.34, 0.03, 26.59], [1.11, 4.84, 27.13], [3.34, 2.54, 27.31], [1.11, 9.68, 0.49], [3.34, 11.85, 0.5], [1.11, 7.11, 1.03], [3.34, 9.32, 1.87], [3.34, 6.89, 26.59], [1.11, 11.71, 27.13], [3.34, 9.41, 27.31], [1.11, 4.7, 2.18], [3.34, 6.8, 2.6], [1.11, 2.06, 3.29], [3.34, 4.28, 3.71], [1.11, 6.43, 4.19], [3.34, 1.71, 4.76], [1.11, 3.9, 5.23], [3.34, 6.06, 5.71], [1.11, 1.34, 6.26], [3.34, 3.52, 6.75], [1.11, 5.69, 7.25], [3.34, 0.98, 7.76], [1.11, 3.14, 8.27], [3.34, 5.32, 8.75], [1.1, 0.61, 9.3], [3.34, 2.78, 9.8], [1.11, 4.96, 10.25], [3.34, 0.26, 10.73], [1.11, 2.38, 11.35], [3.33, 4.6, 11.74], [1.23, 6.81, 12.4], [3.34, 2.09, 12.92], [1.1, 4.25, 13.17], [3.34, 4.15, 14.56], [1.13, 1.88, 14.6], [3.34, 6.68, 15.21], [1.12, 4.45, 16.01], [3.35, 2.31, 16.41], [3.35, 4.79, 17.46], [1.12, 2.61, 17.9], [3.35, 0.46, 18.48], [1.12, 5.14, 18.98], [3.35, 2.97, 19.46], [1.12, 0.8, 19.95], [3.35, 5.5, 20.47], [1.12, 3.33, 20.97], [3.34, 1.16, 21.48], [1.12, 5.87, 22.01], [3.34, 3.69, 22.5], [1.12, 1.52, 22.98], [3.34, 6.22, 23.51], [1.12, 4.05, 24.03], [3.34, 1.84, 24.46], [1.11, 6.57, 25.07], [3.34, 4.43, 25.54], [1.11, 2.19, 25.95], [1.11, 11.56, 2.18], [3.34, 13.66, 2.61], [1.11, 8.93, 3.29], [3.34, 11.15, 3.7], [1.11, 13.3, 4.19], [3.34, 8.58, 4.76], [1.11, 10.76, 5.23], [3.34, 12.93, 5.71], [1.11, 8.21, 6.26], [3.34, 10.38, 6.75], [1.11, 12.55, 7.25], [3.34, 7.84, 7.77], [1.11, 10.01, 8.27], [3.34, 12.18, 8.74], [1.12, 7.47, 9.3], [3.34, 9.62, 9.8], [1.1, 11.83, 10.25], [3.33, 7.11, 10.83], [1.11, 9.24, 11.35], [3.34, 11.34, 11.66], [0.97, 13.68, 12.4], [3.34, 8.86, 13.06], [1.12, 11.11, 13.16], [3.34, 10.92, 14.62], [1.1, 8.76, 14.6], [3.32, 13.26, 13.3], [1.12, 11.32, 16.0], [3.35, 9.06, 16.33], [1.18, 6.97, 16.91], [3.35, 11.62, 17.53], [1.12, 9.48, 17.9], [3.35, 7.31, 18.4], [1.11, 12.01, 18.98], [3.35, 9.83, 19.43], [1.12, 7.66, 19.95], [3.34, 12.37, 20.49], [1.12, 10.2, 20.97], [3.34, 8.02, 21.46], [1.12, 12.73, 22.01], [3.34, 10.56, 22.49], [1.12, 8.38, 22.98], [3.34, 13.08, 23.52], [1.12, 10.92, 24.03], [3.34, 8.71, 24.46], [1.12, 13.44, 25.07], [3.34, 11.3, 25.54], [1.12, 9.06, 25.95], [1.06, 0.1, 16.9], [3.37, -0.18, 15.62]]}, "notes_on_the_results": {"doubts": ["For Nb in place of Mo, with one Mo vacancy, at the boundary: in this narrow cell it can travel through its periodic image, by a closed row of displaced atoms or by leaving a part of itself behind, which is no lone defect's route. Such forms, and the hops whose proposed paths do so, were set aside. ", "For Nb in place of Mo, with one Mo vacancy, at the boundary: at its highest point in either direction the two sides have sheared by 0.5 Å, which one defect couldn't do to a wide boundary, so that barrier may depend on the cell's width.", "For Nb in place of Mo, with one Mo vacancy, at the boundary: its highest hop along [33-1] moves 3 atoms at once, by 8.0 Å in all, in a cell only 8.2 Å wide, so its barrier may depend on that width.", "For Nb as an interstitial, or on a site beside an interstitial Mo atom, at the boundary: in this narrow cell it can travel through its periodic image, by a closed row of displaced atoms or by leaving a part of itself behind, which is no lone defect's route. Such forms, and the hops whose proposed paths do so, were set aside. ", "For Nb as an interstitial, or on a site beside an interstitial Mo atom, at the boundary: its highest hop along [33-1] moves 4 atoms at once, by 7.8 Å in all, in a cell only 8.2 Å wide, so its barrier may depend on that width."]}, "run_times": ["search for forms and paths on the learned potential PET-MAD, 45 runs (107 to 129 atoms): 3 to 3,672 s each on 8 vCPUs (AMD EPYC, Intel Xeon).", "search for forms and paths on the learned potential PET-MAD, 4 runs (107 to 109 atoms): 1,096 to 5,575 s each on 16 vCPUs (AMD EPYC).", "force constants on the learned potential PET-MAD, from which DFT's optimiser starts, 31 runs (107 to 109 atoms): 24 to 201 s each on 8 vCPUs (AMD EPYC, Intel Xeon).", "r²SCAN relaxations of forms, paths and saddles in the DFT code, 43 runs (107 to 109 atoms): 20 to 253 s each on one H100.", "r²SCAN single point, with a search for lower electronic states, in the DFT code, 29 runs (107 to 128 atoms): 33 to 66 s each on one H100.", "PBEsol stresses of the perfect crystal, for its lattice, in the DFT code (1 atoms): 5 s on 16 vCPUs (AMD EPYC).", "PBEsol single point, with a search for lower electronic states, in the DFT code, 10 runs (107 to 109 atoms): 428 to 690 s each on 8 vCPUs (AMD EPYC 9755, Intel Xeon).", "RPBE stresses of the perfect crystal, for its lattice, in the DFT code (1 atoms): 4 s on 16 vCPUs (AMD EPYC).", "RPBE single point, with a search for lower electronic states, in the DFT code, 10 runs (107 to 109 atoms): 512 to 635 s each on 8 vCPUs (AMD EPYC, AMD EPYC 9755).", "r²SCAN single point, with a search for lower electronic states, in the DFT code (108 atoms): 41 s on one H200.", "r²SCAN relaxations of forms, paths and saddles in the DFT code, 10 runs (127 to 128 atoms): 227 to 2,039 s each on 8 vCPUs (AMD EPYC, AMD EPYC 9755, Intel Xeon, Intel Xeon 6975P-C).", "PBEsol single point, with a search for lower electronic states, in the DFT code, 4 runs (127 to 128 atoms): 22 to 34 s each on one H100.", "RPBE single point, with a search for lower electronic states, in the DFT code, 4 runs (127 to 128 atoms): 16 to 25 s each on one H100.", "r²SCAN single point, with a search for lower electronic states, in the DFT code (128 atoms): 265 s on 16 vCPUs (AMD EPYC).", "PBEsol single point, with a search for lower electronic states, in the DFT code (128 atoms): 143 s on 16 vCPUs (AMD EPYC).", "RPBE single point, with a search for lower electronic states, in the DFT code (128 atoms): 108 s on 16 vCPUs (AMD EPYC)."]}